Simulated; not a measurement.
{"formula": "Zr4Fe5Al", "space_group": "P4/mmm", "property": "plasma frequency and Fermi velocity", "method": {"name": "r²SCAN", "program": "The DFT code and BoltzTraP2 26.3.1", "known_error": "In our tests on 28 metals, its plasma frequencies missed the measured ones by 13% in the median and were mostly too high, most of all in the magnets Fe and FeSn, at 1.7 and 2.6 times the measured."}, "notes": ["BoltzTraP2 interpolated the bands from 330 irreducible k-points. The sums over the Fermi surface are at 300 K, without spin–orbit coupling. The plasma frequency is Drude's, unscreened. All electrons are taken to have one mean free path λ, which isn't calculated. Correlations that make electrons heavier are left out.", "These are the figures of the magnetic order that is given, and can change much with that order.", "The remaining notes are on the crystal's structure and ground state.", "r²SCAN puts the magnetic metals Cr, Fe and Co too low in energy beside many of their compounds, so one that has been made can seem unstable, most of all where that element is among its competing phases.", "r²SCAN can give a metal moments that are too large, or that the real one lacks, and can choose the wrong order."], "structure": {"cell": {"a": 3.207, "c": 15.214}, "sites": [["Zr", "2g", 0, 0, 0.1033], ["Zr", "2g", 0, 0, 0.3096], ["Fe", "1c", 0.5, 0.5, 0], ["Fe", "2h", 0.5, 0.5, 0.2081], ["Fe", "2h", 0.5, 0.5, 0.422], ["Al", "1b", 0, 0, 0.5]], "relaxed_in": "r²SCAN", "starting_structure": "a guess, made by putting other elements into a known structure and scaling its cell"}, "values": {"plasma_frequency_eV": 2.89, "rms_fermi_velocity_1e5_m_per_s": 3.84, "resistivity_times_mean_free_path_1e-16_ohm_m2": 24.5, "lowest_plasma_frequency_eV": 1.5, "highest_plasma_frequency_eV": 3.38, "resistivity_times_mean_free_path_along_best_axis_1e-16_ohm_m2": 18.3, "resistivity_times_mean_free_path_along_worst_axis_1e-16_ohm_m2": 75.6, "spin_polarisation_of_current_percent": 10}, "ground_state": {"method": "r²SCAN", "program": "dft", "energy_above_hull_meV_per_atom": 203, "magnetic_order": "ferrimagnetic"}, "notes_on_the_results": {"notes": ["The plasma frequency is 3.38 eV in the ab plane and 1.50 along c, with a root mean square of 2.89.", "The resistivity times λ is 18.3 × 10⁻¹⁶ Ω m² in the ab plane and 75.6 along c, with a harmonic mean of 24.5.", "The mean plasma frequency is 2.15 eV for the majority spin and 1.94 eV for the minority spin, which add in squares. In these sums the two spins have 0.14 and 0.20 states per eV and atom, with root-mean-square velocities of 4.51 and 3.31 × 10⁵ m/s. With one relaxation time, the current's spin polarisation is 10%, in favour of the majority spin."]}, "run_times": {"this_property": ["r²SCAN single point with band energies, 5 runs (10 atoms, 576 k-points, spin-polarised): from 15 s (bands at 63 k-points) to 44 s (bands at 320 k-points) on 16 vCPUs, summing to 2.3 min.", "BoltzTraP2, band interpolation and Boltzmann transport, 3 runs (10 atoms, 18 bands): from 4 s (63 irreducible k-points) to 9 s (330 irreducible k-points) on 4 vCPUs (AMD EPYC), summing to 18 s.", "Together these used 37 vCPU-minutes."]}}